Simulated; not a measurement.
{"material": "amorphous SiO₂/largely crystalline HfO₂ with an oxide layer of 75% Al and 25% Sr", "family": "dipole layers between amorphous silica and largely crystalline hafnia", "design": {"dopant": "Al", "codopant": "Sr", "share": 25}, "added_cations_1e14_per_cm2": {"Al": 5.44, "Sr": 1.81}, "method": "Learned potentials made this structure. NEP89 quenched the two films, and PET-MAD relaxed them, and then, with every mass set to 25 u, melted the middle of the stack at 5000 K, held it at 3200 K for 4.5 ps, cooled it to 1400 K in 9 ps and then to 100 K, and relaxed it. r²SCAN at 500 eV (PAW, Γ point, dipole correction) then relaxed it for up to 12 steps, towards 0.12 eV/Å. Atoms tagged 0 stayed where the potentials put them, and those tagged 2 moved as one body. The undoped stacks' and crystalline oxides' values were calculated beforehand in the DFT code, with the same PAW files. A threshold shift is the vacuum step of a blank, which is the same stack with a layer of HfO₂, less this stack's.", "check_against_measurements": "This method missed its check: for six elements, differences between mean shifts were 0.32 V off, where 0.25 was allowed and predicting no change gives 0.44. That supports a large change's direction, and not its size. The other quantities are unchecked. Measured with Al alone, in other stacks: +40 mV for each 10¹⁴/cm² (Suarez-Segovia et al., IEEE Electron Device Letters), and +0.12 V for 0.56 nm of its oxide (Zheng et al., IEEE Transactions on Electron Devices, 2022). Measured with Sr alone, in other stacks: the most negative of five caps of unknown dose (Kirsch et al., Applied Physics Letters, 2008), whose shifts were 0.25 to 0.6 V in size (Sivasubramani et al., VLSI Symposium 2007).", "limits": "There is no silicon channel, gate metal or fixed charge, and the layer was put at the interface by hand. The potentials have no explicit long-range electrostatics. PET-MAD's energies favour large dipoles more than r²SCAN's do, so it probably exaggerates differences between layers. The slab's free faces can set its gap. The melt's height is fixed by an assumed volume for each oxide, which the added thickness mostly repeats.", "note": "This is one small glass. Its step scatters from glass to glass by 0.6 to 1.2 V, depending on the layer, so only the mean of many is a prediction. A state's shares are as the DFT code divides it among the atoms, and another division would give other shares.", "zero_of_the_shifts": "The blank only adds HfO₂ to HfO₂, which should shift nothing, yet its vacuum step lies 0.26 ± 0.05 V from that of the stack with no layer, for an unknown cause. So the zero of these shifts is unsure by about that much, and those from the blank were mostly more negative than the measured ones. This layer's mean shift is negative from the blank and positive from the stack with no layer, so the calculation doesn't show which way it moves a threshold.", "threshold_shift_of_all_cells_V": {"mean": -0.218, "standard_error": 0.081, "cells": 128, "mean_from_the_stack_with_no_layer": 0.046}, "r2SCAN": {"vacuum_step_hafnia_less_silica_eV": -2.112, "slab_gap_eV": 3.522, "highest_filled_state_shares": {"O": 0.94, "Si": 0.03, "Hf": 0.0, "Sr": 0.02, "Al": 0.01}, "lowest_empty_state_shares": {"O": 0.39, "Si": 0.0, "Hf": 0.61, "Sr": 0.0, "Al": 0.0}, "threshold_shift_V": 1.146, "largest_force_left_eV_per_angstrom": 0.094, "dopants": {"Al": {"effective_coordination_number": 4.06, "oxygen_bond_angstrom": 1.771, "share_of_its_oxygens_on_Si": 0.6, "share_of_its_oxygens_on_Hf": 0.45}, "Sr": {"effective_coordination_number": 4.95, "oxygen_bond_angstrom": 2.56, "share_of_its_oxygens_on_Si": 0.9, "share_of_its_oxygens_on_Hf": 0.1}}, "Si_O_Si_bridges": 38, "oxygens_on_one_Si": 20, "O_O_bonds": 0}, "HSE06_on_that_structure": {"vacuum_step_hafnia_less_silica_eV": -2.238, "slab_gap_eV": 4.598}, "structure_from_the_learned_potentials": {"cell_angstrom": [10.5, 10.5, 29.0], "elements": "O Si Si Si O O O Si O O O O O O O Si O O Si Si O O Si O O Si O O Si O Si O Si O Si O O O Si O O O O O Si Si O O O Si O O O O Si O O Si O O O O O Si O Si O Si Si Si O O O O Hf O O O Hf Hf O Hf O Hf Hf O O Hf O O O O Hf O O O O Hf Hf O O O Hf O O Hf O O O O Hf O Hf Hf O O Hf Hf Hf O O O O O O O O O Hf O O Hf Hf Hf Hf O O O O Hf O O O O O O Sr Al O O O O O Al Al O Sr Al Al Al O O O", "tags": "0001010110010101001110110111000101111000000100001001010101111010110001011212121111122222121211121222222211212221121212112122121111212212112221111111111111111111111", "positions_angstrom": [[7.743, 0.365, 5.722], [9.655, 6.299, 8.341], [7.18, 1.645, 6.597], [7.89, 6.502, 10.825], [1.966, 5.513, 5.924], [2.462, 3.326, 9.822], [10.245, 7.582, 7.556], [2.837, 9.525, 10.392], [2.754, 0.65, 10.66], [6.762, 8.245, 5.527], [7.498, 1.3, 8.175], [0.495, 2.087, 10.935], [8.402, 5.485, 7.69], [7.062, 2.16, 11.607], [0.429, 5.288, 8.262], [10.499, 2.462, 12.408], [3.124, 0.401, 6.948], [3.268, 7.054, 7.686], [6.738, 2.158, 15.387], [2.722, 3.199, 13.6], [7.446, 4.971, 10.728], [9.973, 4.476, 5.97], [5.149, 7.442, 10.853], [4.405, 10.199, 14.858], [5.882, 6.712, 7.515], [1.725, 7.702, 12.705], [5.287, 0.358, 12.385], [7.193, 10.315, 10.354], [1.796, 0.036, 7.818], [5.55, 1.588, 6.398], [4.544, 6.226, 8.273], [1.787, 8.75, 11.399], [3.195, 3.532, 8.365], [9.156, 6.844, 9.765], [0.13, 9.275, 16.264], [1.142, 3.22, 13.261], [5.068, 5.763, 14.982], [1.057, 1.199, 8.713], [6.973, 10.341, 8.724], [4.412, 6.795, 5.388], [4.245, 4.676, 7.89], [9.366, 8.758, 5.536], [4.045, 2.17, 8.473], [6.698, 7.575, 10.38], [7.913, 9.271, 6.116], [8.308, 4.665, 6.293], [7.144, 5.593, 5.489], [2.264, 9.379, 8.864], [3.535, 5.514, 17.617], [2.872, 6.86, 6.108], [5.365, 10.351, 8.366], [4.496, 6.35, 9.845], [7.734, 9.245, 7.765], [4.284, 8.829, 10.633], [6.051, 6.814, 5.903], [3.12, 1.597, 13.675], [7.751, 3.126, 6.267], [6.834, 0.606, 11.822], [8.209, 2.017, 14.841], [1.987, 6.142, 12.37], [0.302, 7.948, 13.348], [1.903, 3.441, 7.353], [8.509, 7.017, 12.197], [0.908, 4.65, 6.83], [9.364, 3.581, 12.312], [4.585, 0.927, 13.73], [0.64, 10.018, 6.847], [0.274, 8.526, 6.356], [4.538, 0.976, 7.516], [1.779, 1.849, 10.042], [1.712, 7.989, 5.718], [7.816, 10.391, 12.931], [4.009, 10.154, 17.662], [2.165, 5.854, 21.791], [10.089, 2.191, 19.43], [10.138, 2.359, 21.584], [6.128, 0.468, 19.923], [2.166, 9.355, 21.794], [4.483, 2.475, 19.573], [4.577, 6.061, 19.49], [5.984, 7.611, 19.997], [7.001, 4.156, 18.118], [0.868, 2.321, 17.944], [3.632, 9.354, 23.191], [6.296, 0.611, 22.089], [7.411, 2.362, 21.792], [4.883, 5.86, 21.607], [6.296, 7.608, 22.09], [0.769, 5.596, 17.837], [4.926, 0.608, 23.564], [9.636, 8.063, 16.74], [7.742, 4.111, 23.608], [10.2, 9.251, 19.482], [6.0, 4.264, 19.887], [0.551, 4.07, 19.883], [7.408, 9.36, 21.794], [0.888, 0.602, 19.948], [3.631, 2.353, 23.191], [8.888, 2.359, 23.172], [10.181, 7.609, 23.539], [7.74, 0.612, 23.607], [10.137, 5.858, 21.584], [3.63, 5.854, 23.189], [4.883, 9.359, 21.608], [8.875, 7.792, 19.242], [2.292, 0.695, 18.274], [2.483, 7.603, 23.607], [4.441, 8.098, 16.17], [2.484, 4.104, 23.607], [4.927, 7.605, 23.564], [1.052, 0.604, 22.072], [3.356, 4.221, 19.78], [10.192, 6.023, 19.385], [1.052, 4.104, 22.069], [5.926, 2.378, 18.23], [2.483, 0.603, 23.612], [3.754, 5.666, 13.296], [8.888, 5.858, 23.172], [2.078, 4.157, 18.174], [3.51, 0.651, 19.866], [10.182, 4.106, 23.54], [3.285, 2.415, 17.901], [10.179, 0.608, 23.54], [4.927, 4.107, 23.565], [6.555, 9.179, 17.692], [4.884, 2.361, 21.608], [0.665, 9.874, 17.763], [3.039, 7.896, 13.687], [4.786, 9.249, 19.491], [8.474, 5.493, 18.392], [2.166, 2.352, 21.793], [7.875, 7.345, 17.455], [1.051, 7.605, 22.069], [8.887, 9.358, 23.172], [7.214, 0.799, 18.31], [7.41, 5.859, 21.792], [0.835, 7.621, 19.97], [8.396, 2.667, 18.423], [7.742, 7.608, 23.606], [6.296, 4.11, 22.09], [10.137, 9.358, 21.584], [5.956, 6.105, 17.754], [7.761, 6.299, 15.762], [7.254, 4.546, 13.484], [6.659, 3.672, 16.102], [6.471, 0.778, 16.324], [9.585, 9.094, 11.602], [4.607, 6.372, 16.535], [9.649, 10.265, 15.489], [5.063, 6.784, 12.296], [8.92, 0.35, 19.248], [5.541, 2.082, 14.332], [3.711, 3.875, 12.484], [6.713, 5.154, 14.941], [7.635, 3.76, 11.984], [10.19, 1.015, 13.034], [9.76, 5.706, 13.696], [8.948, 0.61, 14.152], [5.279, 9.778, 16.462], [3.197, 8.836, 15.107], [2.854, 4.301, 14.778], [3.544, 7.738, 19.365], [1.605, 9.114, 15.643]]}, "structure_after_r2SCAN": {"cell_angstrom": [10.5, 10.5, 29.0], "elements": "O Si Si Si O O O Si O O O O O O O Si O O Si Si O O Si O O Si O O Si O Si O Si O Si O O O Si O O O O O Si Si O O O Si O O O O Si O O Si O O O O O Si O Si O Si Si Si O O O O Hf O O O Hf Hf O Hf O Hf Hf O O Hf O O O O Hf O O O O Hf Hf O O O Hf O O Hf O O O O Hf O Hf Hf O O Hf Hf Hf O O O O O O O O O Hf O O Hf Hf Hf Hf O O O O Hf O O O O O O Sr Al O O O O O Al Al O Sr Al Al Al O O O", "tags": "0001010110010101001110110111000101111000000100001001010101111010110001011212121111122222121211121222222211212221121212112122121111212212112221111111111111111111111", "positions_angstrom": [[7.743, 0.365, 5.722], [9.655, 6.299, 8.341], [7.18, 1.645, 6.597], [7.887, 6.611, 10.83], [1.966, 5.513, 5.924], [2.47, 3.35, 9.824], [10.245, 7.582, 7.556], [2.809, 9.573, 10.396], [2.725, 0.695, 10.661], [6.762, 8.245, 5.527], [7.498, 1.3, 8.175], [0.478, 2.182, 10.916], [8.402, 5.485, 7.69], [7.046, 2.315, 11.646], [0.429, 5.288, 8.262], [10.478, 2.62, 12.373], [3.124, 0.401, 6.948], [3.268, 7.054, 7.686], [6.734, 2.474, 15.399], [2.677, 3.409, 13.616], [7.37, 5.105, 10.778], [9.973, 4.476, 5.97], [5.129, 7.514, 10.854], [4.419, 10.495, 14.919], [5.882, 6.712, 7.515], [1.674, 7.94, 12.825], [5.265, 0.561, 12.427], [7.163, 10.424, 10.381], [1.796, 0.036, 7.818], [5.55, 1.588, 6.398], [4.544, 6.226, 8.273], [1.755, 8.849, 11.436], [3.195, 3.532, 8.365], [9.138, 6.868, 9.748], [0.145, 9.608, 16.326], [1.108, 3.402, 13.231], [5.051, 6.02, 15.061], [1.057, 1.199, 8.713], [6.973, 10.341, 8.724], [4.412, 6.795, 5.388], [4.245, 4.676, 7.89], [9.366, 8.758, 5.536], [4.045, 2.17, 8.473], [6.687, 7.693, 10.425], [7.913, 9.271, 6.116], [8.308, 4.665, 6.293], [7.144, 5.593, 5.489], [2.264, 9.379, 8.864], [3.548, 5.883, 17.681], [2.872, 6.86, 6.108], [5.365, 10.351, 8.366], [4.522, 6.402, 9.844], [7.734, 9.245, 7.765], [4.259, 8.895, 10.647], [6.051, 6.814, 5.903], [3.107, 1.82, 13.682], [7.751, 3.126, 6.267], [6.81, 0.76, 11.831], [8.185, 2.265, 14.822], [1.866, 6.344, 12.595], [0.26, 8.239, 13.461], [1.903, 3.441, 7.353], [8.554, 7.137, 12.18], [0.908, 4.65, 6.83], [9.345, 3.74, 12.271], [4.588, 1.188, 13.756], [0.64, 10.018, 6.847], [0.274, 8.526, 6.356], [4.538, 0.976, 7.516], [1.759, 1.888, 10.032], [1.712, 7.989, 5.718], [7.785, 10.572, 12.97], [4.009, 10.528, 17.729], [2.167, 6.262, 21.864], [10.092, 2.585, 19.492], [10.14, 2.767, 21.657], [6.13, 0.878, 19.998], [2.168, 9.763, 21.867], [4.492, 2.87, 19.643], [4.588, 6.446, 19.561], [5.996, 8.005, 20.074], [7.011, 4.541, 18.154], [0.861, 2.714, 18.012], [3.634, 9.761, 23.264], [6.298, 1.018, 22.162], [7.414, 2.769, 21.865], [4.886, 6.267, 21.68], [6.298, 8.016, 22.163], [0.787, 5.994, 17.914], [4.929, 1.015, 23.637], [9.653, 8.401, 16.817], [7.744, 4.518, 23.681], [10.193, 9.647, 19.543], [6.018, 4.655, 19.95], [0.561, 4.469, 19.961], [7.411, 9.768, 21.867], [0.891, 1.0, 20.016], [3.634, 2.761, 23.264], [8.891, 2.766, 23.245], [10.183, 8.017, 23.612], [7.742, 1.019, 23.68], [10.139, 6.266, 21.657], [3.633, 6.261, 23.262], [4.886, 9.767, 21.681], [8.877, 8.189, 19.303], [2.303, 1.082, 18.342], [2.486, 8.011, 23.68], [4.46, 8.429, 16.243], [2.486, 4.512, 23.68], [4.929, 8.013, 23.637], [1.054, 1.012, 22.145], [3.359, 4.616, 19.862], [10.201, 6.424, 19.452], [1.054, 4.511, 22.142], [5.918, 2.774, 18.287], [2.485, 1.011, 23.685], [3.698, 5.882, 13.409], [8.891, 6.265, 23.245], [2.082, 4.542, 18.25], [3.506, 1.042, 19.938], [10.184, 4.513, 23.613], [3.291, 2.801, 17.987], [10.181, 1.016, 23.613], [4.929, 4.515, 23.638], [6.541, 9.554, 17.781], [4.887, 2.768, 21.681], [0.661, 10.255, 17.819], [3.015, 8.155, 13.77], [4.801, 9.633, 19.558], [8.482, 5.881, 18.464], [2.168, 2.76, 21.866], [7.88, 7.7, 17.515], [1.053, 8.012, 22.142], [8.89, 9.766, 23.245], [7.21, 1.202, 18.379], [7.413, 6.267, 21.865], [0.834, 8.029, 20.044], [8.388, 3.063, 18.512], [7.744, 8.016, 23.679], [6.298, 4.517, 22.163], [10.139, 9.766, 21.657], [5.955, 6.477, 17.843], [7.7, 6.618, 15.849], [7.265, 4.746, 13.546], [6.704, 3.976, 16.136], [6.46, 1.142, 16.397], [9.531, 9.268, 11.658], [4.64, 6.712, 16.599], [9.657, 10.585, 15.543], [4.993, 6.899, 12.317], [8.924, 0.751, 19.304], [5.518, 2.367, 14.36], [3.663, 4.13, 12.529], [6.725, 5.458, 14.96], [7.603, 3.921, 12.038], [10.156, 1.195, 13.038], [9.876, 5.845, 13.627], [8.917, 0.839, 14.168], [5.274, 10.128, 16.536], [3.211, 9.134, 15.165], [2.79, 4.464, 14.842], [3.559, 8.126, 19.437], [1.627, 9.428, 15.725]]}, "run_times": ["melt and quench of 2 cells with the learned potential PET-MAD, 64 runs (163 atoms): 3,071 to 5,896 s each on 4 vCPUs (AMD EPYC, Intel Xeon).", "r²SCAN relaxation, 128 runs (163 atoms): 116 to 960 s each on 16 vCPUs (AMD EPYC, Intel Xeon).", "HSE06 single point, 4 runs (163 atoms): 497 to 855 s each on 16 vCPUs (AMD EPYC, Intel Xeon)."]}